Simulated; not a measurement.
{"material": "amorphous SiO₂/largely crystalline HfO₂ with an oxide layer of 75% Hg and 25% Ta", "family": "dipole layers between amorphous silica and largely crystalline hafnia", "design": {"dopant": "Hg", "codopant": "Ta", "share": 25}, "added_cations_1e14_per_cm2": {"Hg": 5.44, "Ta": 1.81}, "method": "Learned potentials made this structure. NEP89 quenched the two films, and PET-MAD relaxed them, and then, with every mass set to 25 u, melted the middle of the stack at 5000 K, held it at 3200 K for 4.5 ps, cooled it to 1400 K in 9 ps and then to 100 K, and relaxed it. r²SCAN at 500 eV (PAW, Γ point, dipole correction) then relaxed it for up to 12 steps, towards 0.12 eV/Å. Atoms tagged 0 stayed where the potentials put them, and those tagged 2 moved as one body. The undoped stacks' and crystalline oxides' values were calculated beforehand in the DFT code, with the same PAW files. A threshold shift is the vacuum step of a blank, which is the same stack with a layer of HfO₂, less this stack's.", "check_against_measurements": "This method missed its check: for six elements, differences between mean shifts were 0.32 V off, where 0.25 was allowed and predicting no change gives 0.44. That supports a large change's direction, and not its size. The other quantities are unchecked. No measured shift was compared for Hg.", "limits": "There is no silicon channel, gate metal or fixed charge, and the layer was put at the interface by hand. The potentials have no explicit long-range electrostatics. PET-MAD's energies favour large dipoles more than r²SCAN's do, so it probably exaggerates differences between layers. The slab's free faces can set its gap. The melt's height is fixed by an assumed volume for each oxide, which the added thickness mostly repeats.", "note": "This is one small glass. Its step scatters from glass to glass by 0.6 to 1.2 V, depending on the layer, so only the mean of many is a prediction. A state's shares are as the DFT code divides it among the atoms, and another division would give other shares.", "zero_of_the_shifts": "The blank only adds HfO₂ to HfO₂, which should shift nothing, yet its vacuum step lies 0.26 ± 0.05 V from that of the stack with no layer, for an unknown cause. So the zero of these shifts is unsure by about that much, and those from the blank were mostly more negative than the measured ones.", "r2SCAN": {"vacuum_step_hafnia_less_silica_eV": -0.15, "slab_gap_eV": 1.082, "highest_filled_state_shares": {"Si": 0.0, "O": 0.95, "Hf": 0.05, "Hg": 0.0, "Ta": 0.0}, "lowest_empty_state_shares": {"Si": 0.01, "O": 0.48, "Hf": 0.02, "Hg": 0.47, "Ta": 0.02}, "threshold_shift_V": -0.246, "largest_force_left_eV_per_angstrom": 0.327, "dopants": {"Hg": {"effective_coordination_number": 3.17, "oxygen_bond_angstrom": 2.168, "share_of_its_oxygens_on_Si": 0.53, "share_of_its_oxygens_on_Hf": 0.47}, "Ta": {"effective_coordination_number": 5.45, "oxygen_bond_angstrom": 1.964, "share_of_its_oxygens_on_Si": 0.42, "share_of_its_oxygens_on_Hf": 0.42}}, "Si_O_Si_bridges": 39, "oxygens_on_one_Si": 18, "O_O_bonds": 0}, "structure_from_the_learned_potentials": {"cell_angstrom": [10.5, 10.5, 30.0], "elements": "Si O O Si Si Si Si O O Si Si O Si O O O O O O Si O O Si O O O O Si O Si O Si O O O O O O Si O O O Si O Si O Si Si O Si O Si Si O O Si O O O O O O O Si O Si O O O O O O O O O O Hf O O O O O O Hf Hf O Hf Hf Hf Hf O Hf O O Hf Hf Hf O O O O O O Hf Hf O O O O O O O Hf O O Hf O O O O O Hf O Hf O O O O O O O Hf O Hf O Hf Hf O O O Hf O Hf Hf O Hg O O Hg Ta O O O O Hg O Hg O Hg Hg O O Ta", "tags": "1110011111001010100011011001101010001010101110000111001010011011011101011112112112111111121112112111212211211121221112212111221212211211211122111111111111111111111", "positions_angstrom": [[10.147, 0.73, 13.601], [3.556, 4.975, 10.33], [3.422, 6.411, 14.917], [3.596, 3.694, 6.535], [5.059, 10.08, 8.355], [10.054, 3.692, 13.108], [0.283, 3.192, 17.414], [9.502, 0.036, 12.276], [7.658, 1.784, 16.976], [1.863, 8.21, 12.084], [6.963, 6.134, 8.122], [6.933, 4.547, 8.413], [9.88, 9.709, 10.933], [4.485, 0.013, 5.144], [5.169, 3.259, 12.29], [4.47, 0.942, 7.658], [4.638, 0.824, 11.629], [0.477, 1.61, 7.802], [4.698, 9.013, 7.207], [1.615, 8.083, 6.994], [4.637, 6.078, 12.578], [10.012, 5.759, 9.322], [4.222, 6.594, 6.488], [1.055, 1.979, 18.137], [8.396, 6.288, 11.366], [10.227, 4.294, 7.144], [6.672, 10.283, 8.521], [7.589, 7.563, 10.745], [6.187, 7.918, 16.588], [5.058, 1.201, 6.141], [8.433, 3.538, 13.466], [3.952, 9.093, 5.743], [10.076, 0.144, 9.644], [4.401, 7.62, 5.207], [2.312, 8.982, 5.784], [0.42, 6.954, 6.921], [2.444, 4.79, 12.888], [8.428, 6.353, 7.42], [3.035, 3.773, 9.391], [5.656, 6.439, 7.23], [0.751, 8.911, 11.176], [4.059, 3.789, 8.082], [4.8, 2.306, 11.05], [3.376, 2.47, 10.272], [7.275, 3.273, 9.332], [4.502, 2.638, 5.691], [7.608, 0.792, 7.622], [0.862, 3.185, 7.619], [8.03, 2.126, 8.494], [4.826, 6.718, 14.106], [1.192, 7.622, 13.441], [9.297, 5.124, 10.652], [9.959, 5.845, 7.66], [2.048, 3.235, 6.518], [8.675, 8.726, 10.553], [10.395, 0.1, 8.055], [6.902, 7.102, 9.372], [1.39, 3.783, 9.045], [3.802, 5.15, 5.886], [4.66, 9.535, 9.842], [3.39, 8.804, 16.792], [8.996, 0.065, 7.193], [2.404, 6.914, 11.289], [3.297, 5.658, 11.766], [0.916, 9.347, 7.794], [9.02, 1.247, 16.289], [6.004, 2.524, 9.972], [6.353, 8.141, 11.568], [6.688, 1.162, 6.306], [10.333, 4.515, 11.731], [2.917, 7.122, 7.402], [8.342, 3.837, 10.393], [1.864, 3.704, 19.927], [1.848, 6.656, 18.58], [4.587, 0.632, 18.311], [6.713, 0.367, 24.856], [0.092, 0.231, 19.04], [3.747, 3.021, 17.872], [8.642, 6.144, 23.216], [10.173, 5.663, 19.946], [3.926, 5.268, 20.268], [9.907, 4.103, 22.474], [6.855, 4.013, 20.579], [5.527, 2.106, 17.04], [7.764, 3.125, 19.158], [9.039, 10.018, 20.159], [2.501, 8.439, 19.316], [5.234, 6.804, 20.099], [0.095, 2.456, 21.493], [5.24, 5.944, 23.725], [9.026, 7.643, 21.085], [5.688, 2.602, 21.693], [6.506, 8.545, 20.862], [3.553, 9.535, 23.684], [10.333, 6.028, 18.019], [10.289, 6.024, 21.861], [7.579, 7.722, 22.509], [0.799, 8.935, 20.203], [6.476, 3.896, 17.666], [9.562, 7.873, 18.122], [6.625, 4.945, 24.699], [1.282, 4.467, 17.143], [0.345, 7.645, 22.98], [5.473, 9.986, 23.665], [5.657, 10.306, 20.11], [9.529, 3.967, 18.114], [7.386, 2.81, 22.766], [6.045, 6.321, 21.92], [6.787, 9.693, 18.462], [3.695, 10.488, 20.727], [1.964, 2.607, 22.6], [3.33, 7.769, 21.157], [2.717, 0.679, 22.428], [6.038, 8.014, 23.836], [1.334, 1.064, 20.623], [6.319, 5.918, 17.038], [2.017, 10.237, 18.455], [6.358, 0.399, 22.048], [4.598, 4.231, 22.702], [4.604, 8.555, 19.074], [3.486, 6.675, 24.227], [2.881, 4.171, 21.677], [10.096, 2.492, 16.108], [8.115, 8.389, 19.302], [8.521, 9.401, 23.127], [9.865, 0.935, 22.571], [9.687, 0.11, 17.218], [8.877, 2.531, 24.805], [8.407, 5.885, 16.771], [1.813, 5.77, 22.193], [4.433, 1.421, 23.252], [1.5, 6.094, 14.606], [0.167, 2.196, 13.113], [8.155, 1.06, 23.686], [4.558, 5.987, 18.003], [10.164, 9.37, 21.9], [8.279, 4.186, 23.9], [9.44, 2.088, 19.908], [3.948, 2.497, 20.71], [0.181, 4.611, 14.282], [2.436, 7.802, 22.983], [1.431, 9.734, 22.732], [2.9, 1.577, 19.194], [2.964, 4.847, 18.515], [6.388, 10.355, 12.959], [2.079, 9.62, 15.548], [5.908, 5.864, 14.989], [5.118, 2.748, 15.235], [9.312, 8.0, 15.508], [4.985, 9.481, 11.859], [6.924, 6.681, 18.969], [8.885, 0.831, 14.69], [0.552, 6.891, 16.126], [0.837, 10.362, 14.192], [6.636, 1.928, 13.465], [5.088, 8.29, 13.824], [3.763, 3.691, 14.085], [5.612, 0.235, 16.016], [8.328, 4.612, 15.206], [7.345, 8.942, 14.242], [6.454, 1.676, 19.8], [3.143, 9.166, 12.323], [5.194, 9.352, 17.167]]}, "structure_after_r2SCAN": {"cell_angstrom": [10.5, 10.5, 30.0], "elements": "Si O O Si Si Si Si O O Si Si O Si O O O O O O Si O O Si O O O O Si O Si O Si O O O O O O Si O O O Si O Si O Si Si O Si O Si Si O O Si O O O O O O O Si O Si O O O O O O O O O O Hf O O O O O O Hf Hf O Hf Hf Hf Hf O Hf O O Hf Hf Hf O O O O O O Hf Hf O O O O O O O Hf O O Hf O O O O O Hf O Hf O O O O O O O Hf O Hf O Hf Hf O O O Hf O Hf Hf O Hg O O Hg Ta O O O O Hg O Hg O Hg Hg O O Ta", "tags": "1110011111001010100011011001101010001010101110000111001010011011011101011112112112111111121112112111212211211121221112212111221212211211211122111111111111111111111", "positions_angstrom": [[10.011, 1.017, 13.572], [3.498, 5.045, 10.335], [3.43, 6.598, 14.985], [3.596, 3.694, 6.535], [5.059, 10.08, 8.355], [10.064, 3.962, 13.136], [0.337, 3.854, 17.208], [9.436, 0.316, 12.237], [7.716, 2.446, 16.953], [1.802, 8.343, 11.991], [6.963, 6.134, 8.122], [6.933, 4.547, 8.413], [9.744, 9.847, 10.957], [4.485, 0.013, 5.144], [5.209, 3.4, 12.289], [4.47, 0.942, 7.658], [4.79, 0.938, 11.711], [0.477, 1.61, 7.802], [4.698, 9.013, 7.207], [1.615, 8.083, 6.994], [4.498, 6.32, 12.561], [10.022, 5.814, 9.315], [4.222, 6.594, 6.488], [1.122, 2.678, 17.982], [8.37, 6.373, 11.349], [10.227, 4.294, 7.144], [6.672, 10.283, 8.521], [7.509, 7.631, 10.759], [6.496, 8.699, 16.42], [5.058, 1.201, 6.141], [8.445, 3.865, 13.477], [3.952, 9.093, 5.743], [10.019, 0.186, 9.625], [4.401, 7.62, 5.207], [2.312, 8.982, 5.784], [0.42, 6.954, 6.921], [2.371, 4.975, 12.887], [8.428, 6.353, 7.42], [3.033, 3.805, 9.397], [5.656, 6.439, 7.23], [0.552, 8.978, 11.238], [4.059, 3.789, 8.082], [4.852, 2.417, 11.07], [3.413, 2.533, 10.32], [7.318, 3.294, 9.333], [4.502, 2.638, 5.691], [7.608, 0.792, 7.622], [0.862, 3.185, 7.619], [8.03, 2.126, 8.494], [4.694, 7.034, 14.045], [1.346, 7.836, 13.452], [9.29, 5.212, 10.641], [9.959, 5.845, 7.66], [2.048, 3.235, 6.518], [8.507, 8.884, 10.657], [10.395, 0.1, 8.055], [6.896, 7.136, 9.36], [1.39, 3.783, 9.045], [3.802, 5.15, 5.886], [4.632, 9.605, 9.843], [3.604, 9.417, 16.526], [8.996, 0.065, 7.193], [2.296, 7.04, 11.174], [3.184, 5.811, 11.72], [0.916, 9.347, 7.794], [9.016, 1.847, 16.226], [6.044, 2.569, 9.992], [6.236, 8.15, 11.587], [6.688, 1.162, 6.306], [10.367, 4.673, 11.712], [2.917, 7.122, 7.402], [8.383, 3.886, 10.387], [1.951, 4.448, 19.742], [1.914, 7.351, 18.451], [4.653, 1.305, 18.167], [6.759, 1.096, 24.734], [0.184, 0.938, 18.942], [3.848, 3.729, 17.757], [8.689, 6.872, 23.094], [10.203, 6.393, 19.819], [4.014, 5.967, 20.113], [9.953, 4.832, 22.352], [6.914, 4.739, 20.473], [5.62, 2.824, 16.995], [7.845, 3.831, 19.094], [9.115, 10.752, 20.035], [2.555, 9.145, 19.26], [5.302, 7.516, 19.996], [0.143, 3.181, 21.409], [5.286, 6.672, 23.603], [9.082, 8.375, 20.972], [5.709, 3.347, 21.623], [6.568, 9.269, 20.73], [3.599, 10.263, 23.562], [10.409, 6.69, 17.906], [10.329, 6.748, 21.757], [7.625, 8.45, 22.387], [0.856, 9.662, 20.096], [6.59, 4.624, 17.568], [9.599, 8.542, 17.996], [6.671, 5.673, 24.577], [1.364, 5.119, 16.86], [0.391, 8.373, 22.858], [5.519, 10.714, 23.543], [5.709, 11.044, 20.025], [9.613, 4.68, 17.899], [7.433, 3.538, 22.644], [6.099, 7.046, 21.792], [6.856, 10.41, 18.376], [3.721, 11.173, 20.579], [2.011, 3.335, 22.478], [3.419, 8.465, 21.043], [2.763, 1.407, 22.306], [6.084, 8.742, 23.714], [1.396, 1.81, 20.478], [6.428, 6.573, 16.962], [2.099, 10.902, 18.3], [6.404, 1.128, 21.926], [4.645, 4.959, 22.58], [4.656, 9.273, 18.937], [3.532, 7.403, 24.105], [2.927, 4.907, 21.535], [10.119, 3.033, 15.988], [8.182, 9.115, 19.227], [8.568, 10.129, 23.005], [9.912, 1.664, 22.449], [9.696, 0.69, 17.13], [8.924, 3.259, 24.683], [8.487, 6.653, 16.472], [1.86, 6.498, 22.071], [4.479, 2.149, 23.13], [1.48, 6.361, 14.729], [0.167, 2.441, 13.183], [8.201, 1.788, 23.564], [4.649, 6.733, 17.844], [10.21, 10.1, 21.811], [8.325, 4.915, 23.778], [9.527, 2.834, 19.781], [3.987, 3.185, 20.599], [0.163, 4.956, 14.26], [2.482, 8.531, 22.861], [1.478, 10.462, 22.61], [2.956, 2.299, 19.065], [3.068, 5.573, 18.363], [6.612, 10.426, 12.872], [2.109, 9.964, 15.369], [5.979, 6.533, 14.906], [5.328, 3.4, 15.165], [9.41, 8.96, 15.747], [4.928, 9.568, 11.803], [6.993, 7.416, 18.821], [8.765, 1.264, 14.675], [0.597, 7.56, 16.01], [0.466, 10.476, 14.345], [6.629, 2.141, 13.477], [4.763, 8.631, 13.712], [3.77, 3.99, 14.042], [5.694, 0.917, 15.906], [8.297, 5.22, 15.015], [6.892, 9.334, 14.502], [6.492, 2.405, 19.64], [3.029, 9.393, 12.041], [5.278, 10.084, 17.111]]}, "run_times": ["melt and quench of 2 cells with the learned potential PET-MAD, 64 runs (163 atoms): 2,090 to 4,747 s each on 4 vCPUs (AMD EPYC, Intel Xeon).", "r²SCAN relaxation, 121 runs (163 atoms): 178 to 1,068 s each on 16 vCPUs (AMD EPYC, Intel Xeon).", "HSE06 single point, 3 runs (163 atoms): 569 to 988 s each on 16 vCPUs (AMD EPYC, Intel Xeon)."]}